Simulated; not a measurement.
{"material": "ScGa₂ on CdZnTe₂(001)", "family": "metallic compounds on III–V and II–VI semiconductors", "design": {"semiconductor": "CdZnTe2", "face": "(001)", "contact": "ScGa2"}, "name": "ScGa₂ on CdZnTe₂(001)", "semiconductor": "CdZnTe2", "semiconductor_face": "(001)", "contact": "ScGa2", "contact_structure": "relaxed from COD 1523235", "contact_space_group": "Imma", "spin": "none, so any magnetic order is left out", "terminating_element": null, "segregated_element": null, "method": "Periodic cells of alternating semiconductor and contact, each with two interfaces and its own orientation of the contact, which takes the strain. The learned potential PET-MAD chose each cell's endings and arrangement. Our DFT code then relaxed all but the semiconductor's middle in r²SCAN (with that build's own PAW datasets, at 480 eV). That build's own runs of the bulk crystals set its energies and levels against tables of the crystals' lattices, energies of formation and HSE06 band edges. Those tables and the comparison with measurements were made beforehand, with older builds of our DFT code. A barrier joins r²SCAN's Fermi level to the bulk's HSE06 band edges through the electrostatic potential in that middle, with spin–orbit coupling in the valence edge. It and the interface energy are means of the cell's two interfaces. The interface energy is against the bulk semiconductor and the strained contact, whose strain energy is the learned potential's, at the chemical potentials given, which are in the middle of any range that is left free, and against the pure element for any added atoms. That with no reservoir has each cell at the potentials that favour it least, of those that the two crystals allow with the difference between the two mixed elements held as given. A relaxation has settled once its forces are under 0.12 eV/Å and the next step promises under 0.03 eV, or once they are under 0.35 eV/Å and two steps have gained under 0.03 eV.", "check_against_measurements": {"summary": "This method failed its comparison with measurements on such contacts. Against 47 published barriers of cleanly laid contacts on III–V crystals, nearly all pure metals and two on an antimony-covered face, it was 0.30 eV off (root mean square), and 0.19 eV too low on average. The difference between two contacts on one crystal was 0.22 eV off, which is worse than the 0.17 eV of predicting none, though the difference between two semiconductors under one metal did beat that. These compounds, the ordered alloys and interface energies are unchecked. So these values are this method's, and aren't known to be a real contact's.", "properties": {}}, "notes": ["every interface is clean and at 0 K; the search lets the outer 3 to 4 Å of each crystal mix, which for a reactive metal can take up most or all of the contact, as that may be only 11 Å thick", "the search is short and can miss the lowest arrangement, and the barriers have no image lowering or band bending", "the k-mesh is shifted to leave out the zone's centre, so states at a band's very edge aren't sampled; a negative barrier means that the Fermi level lies in the band, and its size is rough", "VASP supplied the band edges' small steps from the k-mesh to the true extrema, and the spin–orbit shift", "the two mixed elements' chemical potentials differ as the energies of formation of CdTe and ZnTe do, or as nearly as the contact allows", "CdZnTe₂ is an ordered crystal, which stands for the alloy with equal parts", "a parent compound's calculated gap is 0.2 to 0.4 eV too narrow, so this crystal's is probably narrower than the real alloy's", "the comparison with measurements above has no II–VI crystal; in a separate one, electron barriers on ZnS, ZnTe and CdTe were nearly 0.4 eV too low"], "caution": "Some of these results are doubtful; see the notes after them.", "electron_barrier_eV": 0.53, "hole_barrier_eV": 0.94, "hse06_band_gap_eV": 1.48, "interface_energy_J_per_m2": 0.11, "interface_energy_with_no_reservoir_J_per_m2": 1.06, "values_are": "means over the cells", "cells_without_a_result": 0, "barrier_standard_error_eV": 0.2, "barrier_standard_error_is": "from these cells' scatter", "chemical_potentials_against_the_elements_eV": {"Cd": -0.56, "Zn": -0.56, "Te": -0.56, "Sc": -0.96, "Ga": -0.48}, "cells": [{"contact_face": "(101)", "contact_strains_percent": [1.6, 0.8], "area_angstrom2": 119.8, "formula": "Cd24Ga48Sc33Te56Zn24", "electron_barrier_eV": 0.33, "hole_barrier_eV": 1.15, "interface_energy_J_per_m2": 0.13, "rough_electron_barriers_at_the_semiconductors_upper_and_lower_faces_from_the_field_in_its_middle_eV": [0.21, 0.45], "k_mesh": [4, 2, 1], "largest_force_eV_per_angstrom": 0.103, "relaxation_settled": true, "thickest_mixed_layer_angstrom": 0.7, "contact_atoms": 81, "contact_atoms_over_3.6_angstrom_from_the_semiconductors": 58, "structure_from_the_learned_potential": {"lattice_angstrom": [[8.936, -0.0, 0.0], [-0.0, 13.403, 0.0], [-2.221, 4.887, 40.835]], "species": ["Ga", "Ga", "Ga", "Ga", "Ga", "Ga", "Ga", "Ga", "Ga", "Ga", "Ga", "Ga", "Ga", "Ga", "Ga", "Ga", "Sc", "Sc", "Sc", "Sc", "Sc", "Sc", "Sc", "Sc", "Te", "Te", "Te", "Te", "Te", "Te", "Te", "Cd", "Cd", "Cd", "Cd", "Cd", "Cd", "Te", "Te", "Te", "Te", "Te", "Te", "Zn", "Zn", "Zn", "Zn", "Zn", "Zn", "Te", "Te", "Te", "Te", "Te", "Te", "Cd", "Cd", "Cd", "Cd", "Cd", "Cd", "Te", "Te", "Te", "Te", "Te", "Te", "Zn", "Zn", "Zn", "Zn", "Zn", "Zn", "Te", "Te", "Te", "Te", "Te", "Te", "Cd", "Cd", "Cd", "Cd", "Cd", "Cd", "Te", "Te", "Te", "Te", "Te", "Te", "Zn", "Zn", "Zn", "Zn", "Zn", "Zn", "Te", "Te", "Te", "Te", "Te", "Te", "Cd", "Cd", "Cd", "Cd", "Cd", "Cd", "Te", "Te", "Te", "Te", "Te", "Te", "Zn", "Zn", "Zn", "Zn", "Zn", "Zn", "Te", "Te", "Te", "Te", "Te", "Te", "Sc", "Te", "Sc", "Sc", "Sc", "Sc", "Sc", "Sc", "Sc", "Sc", "Ga", "Ga", "Ga", "Ga", "Ga", "Ga", "Ga", "Ga", "Ga", "Ga", "Ga", "Ga", "Ga", "Ga", "Ga", "Ga", "Sc", "Sc", "Sc", "Sc", "Sc", "Sc", "Sc", "Sc", "Ga", "Ga", "Ga", "Ga", "Ga", "Ga", "Ga", "Ga", "Ga", "Ga", "Ga", "Ga", "Ga", "Ga", "Ga", "Ga", "Sc", "Sc", "Sc", "Sc", "Sc", "Sc", "Sc", "Sc"], "cartesian_positions_angstrom": [[2.918, 2.062, -17.32], [7.435, 8.063, -17.364], [7.51, 5.372, -17.329], [7.533, 12.072, -17.286], [3.066, 4.859, -17.26], [7.647, 1.412, -17.266], [2.904, 11.338, -17.253], [2.971, 8.674, -17.206], [5.269, 1.283, -16.338], [5.176, 12.094, -16.256], [5.201, 8.006, -16.101], [0.693, 8.689, -16.004], [5.323, 5.432, -15.965], [0.846, 4.785, -15.949], [0.778, 11.39, -15.859], [0.861, 2.142, -15.779], [2.833, 0.038, -15.26], [7.283, 3.449, -15.29], [7.291, 10.045, -15.267], [2.794, 6.728, -14.984], [3.721, 3.364, -14.938], [7.88, 6.721, -14.756], [8.138, 0.08, -14.692], [4.057, 10.037, -14.593], [5.733, 1.869, -13.525], [6.114, 11.863, -13.357], [1.967, 8.915, -12.921], [6.245, 8.391, -12.927], [8.184, 4.649, -12.749], [1.526, 0.101, -12.699], [3.229, 4.803, -12.602], [2.184, 2.473, -11.198], [2.211, 11.221, -11.115], [6.661, 6.304, -10.998], [2.276, 6.919, -10.914], [6.674, 2.788, -10.94], [6.764, 10.498, -10.932], [4.448, 11.146, -9.371], [0.013, 2.272, -9.33], [4.397, 2.256, -9.344], [0.013, 11.114, -9.306], [0.003, 6.721, -9.284], [4.517, 6.706, -9.223], [-0.009, 0.012, -7.853], [8.95, 4.474, -7.826], [8.942, 8.924, -7.801], [4.481, 13.403, -7.866], [4.449, 4.437, -7.808], [4.47, 8.978, -7.811], [6.702, -0.0, -6.376], [6.702, 4.468, -6.376], [6.702, 8.936, -6.376], [2.234, 13.403, -6.376], [2.234, 4.468, -6.376], [2.234, 8.936, -6.376], [6.702, 11.169, -4.653], [6.702, 2.234, -4.653], [6.702, 6.702, -4.653], [2.234, 11.169, -4.653], [2.234, 2.234, -4.653], [2.234, 6.702, -4.653], [-0.0, 11.169, -2.929], [8.936, 2.234, -2.929], [-0.0, 6.702, -2.929], [4.468, 11.169, -2.929], [4.468, 2.234, -2.929], [4.468, 6.702, -2.929], [0.0, 0.0, -1.464], [8.936, 4.468, -1.464], [8.936, 8.936, -1.464], [4.468, 13.403, -1.464], [4.468, 4.468, -1.464], [4.468, 8.936, -1.464], [6.702, -0.0, -0.0], [6.702, 4.468, -0.0], [6.702, 8.936, -0.0], [2.234, 13.403, -0.0], [2.234, 4.468, -0.0], [2.234, 8.936, -0.0], [6.702, 11.169, 1.724], [6.702, 2.234, 1.724], [6.702, 6.702, 1.724], [2.234, 11.169, 1.724], [2.234, 2.234, 1.724], [2.234, 6.702, 1.724], [-0.0, 11.169, 3.447], [8.936, 2.234, 3.447], [-0.0, 6.702, 3.447], [4.468, 11.169, 3.447], [4.468, 2.234, 3.447], [4.468, 6.702, 3.447], [0.0, 0.0, 4.912], [8.936, 4.468, 4.912], [8.936, 8.936, 4.912], [4.468, 13.403, 4.912], [4.468, 4.468, 4.912], [4.468, 8.936, 4.912], [6.702, -0.0, 6.376], [6.702, 4.468, 6.376], [6.702, 8.936, 6.376], [2.234, 13.403, 6.376], [2.234, 4.468, 6.376], [2.234, 8.936, 6.376], [6.752, 11.177, 8.029], [6.69, 2.228, 8.052], [6.719, 6.701, 8.151], [2.235, 11.176, 8.052], [2.245, 2.227, 8.042], [2.205, 6.704, 8.145], [4.509, 11.112, 9.707], [0.006, 2.183, 9.729], [8.944, 11.228, 9.754], [4.459, 2.17, 9.818], [4.455, 6.718, 9.954], [8.931, 6.728, 9.996], [0.007, 4.343, 11.21], [4.555, 13.242, 11.156], [0.061, 0.017, 11.226], [4.437, 4.456, 11.308], [8.929, 9.108, 11.357], [4.516, 9.03, 11.403], [6.717, 3.933, 12.74], [2.232, 9.578, 12.697], [2.334, 13.307, 12.741], [6.737, 0.005, 12.771], [2.153, 3.922, 12.805], [6.746, 9.399, 12.821], [4.464, 2.022, 13.222], [4.316, 6.758, 14.041], [6.308, 11.514, 14.936], [1.604, 1.639, 14.942], [1.801, 8.166, 15.067], [2.436, 11.525, 15.136], [6.082, 4.93, 15.276], [7.0, 1.595, 15.304], [6.795, 8.212, 15.432], [2.52, 4.929, 15.472], [8.82, 6.195, 15.728], [4.372, 2.82, 15.95], [4.44, 0.164, 15.9], [8.906, 10.236, 15.958], [8.913, 12.914, 15.973], [8.895, 3.598, 16.055], [4.475, 9.703, 16.218], [4.345, 7.082, 16.694], [2.227, 0.114, 17.308], [6.714, 13.03, 17.365], [2.197, 9.686, 17.411], [2.239, 2.877, 17.429], [6.788, 10.295, 17.476], [1.945, 6.818, 17.48], [6.767, 3.473, 17.503], [6.871, 6.274, 17.532], [4.246, 4.839, 18.46], [8.743, 1.525, 18.423], [4.264, 11.673, 18.432], [8.707, 8.319, 18.519], [0.64, 4.863, 19.0], [5.11, 1.554, 18.878], [0.645, 11.625, 18.947], [5.218, 8.316, 19.027], [2.629, 2.86, 19.904], [7.113, 12.97, 19.881], [2.67, 9.618, 19.881], [7.13, 6.238, 19.984], [7.101, 3.532, 19.961], [2.604, 0.219, 19.838], [7.149, 10.306, 19.959], [2.673, 6.936, 19.887], [4.866, 6.243, 21.104], [0.388, 2.854, 21.067], [4.855, 13.011, 20.996], [0.454, 9.635, 21.097], [0.422, 6.935, 21.056], [4.846, 3.545, 21.077], [0.4, 0.194, 21.092], [4.881, 10.331, 21.043], [2.328, 4.873, 21.956], [6.868, 1.54, 22.074], [2.435, 11.646, 21.999], [6.873, 8.289, 22.042], [7.769, 4.886, 22.545], [3.228, 1.534, 22.556], [7.738, 11.626, 22.549], [3.28, 8.293, 22.534]]}, "structure_relaxed_in_r2scan": {"lattice_angstrom": [[8.936, 0.0, 0.0], [0.0, 13.403, 0.0], [-2.261, 4.896, 40.805]], "species": ["Ga", "Ga", "Ga", "Ga", "Ga", "Ga", "Ga", "Ga", "Ga", "Ga", "Ga", "Ga", "Ga", "Ga", "Ga", "Ga", "Sc", "Sc", "Sc", "Sc", "Sc", "Sc", "Sc", "Sc", "Te", "Te", "Te", "Te", "Te", "Te", "Te", "Cd", "Cd", "Cd", "Cd", "Cd", "Cd", "Te", "Te", "Te", "Te", "Te", "Te", "Zn", "Zn", "Zn", "Zn", "Zn", "Zn", "Te", "Te", "Te", "Te", "Te", "Te", "Cd", "Cd", "Cd", "Cd", "Cd", "Cd", "Te", "Te", "Te", "Te", "Te", "Te", "Zn", "Zn", "Zn", "Zn", "Zn", "Zn", "Te", "Te", "Te", "Te", "Te", "Te", "Cd", "Cd", "Cd", "Cd", "Cd", "Cd", "Te", "Te", "Te", "Te", "Te", "Te", "Zn", "Zn", "Zn", "Zn", "Zn", "Zn", "Te", "Te", "Te", "Te", "Te", "Te", "Cd", "Cd", "Cd", "Cd", "Cd", "Cd", "Te", "Te", "Te", "Te", "Te", "Te", "Zn", "Zn", "Zn", "Zn", "Zn", "Zn", "Te", "Te", "Te", "Te", "Te", "Te", "Sc", "Te", "Sc", "Sc", "Sc", "Sc", "Sc", "Sc", "Sc", "Sc", "Ga", "Ga", "Ga", "Ga", "Ga", "Ga", "Ga", "Ga", "Ga", "Ga", "Ga", "Ga", "Ga", "Ga", "Ga", "Ga", "Sc", "Sc", "Sc", "Sc", "Sc", "Sc", "Sc", "Sc", "Ga", "Ga", "Ga", "Ga", "Ga", "Ga", "Ga", "Ga", "Ga", "Ga", "Ga", "Ga", "Ga", "Ga", "Ga", "Ga", "Sc", "Sc", "Sc", "Sc", "Sc", "Sc", "Sc", "Sc"], "cartesian_positions_angstrom": [[2.94, 2.08, -17.322], [7.469, 8.043, -17.316], [7.525, 5.366, -17.308], [7.576, 12.059, -17.258], [3.039, 4.805, -17.25], [7.593, 1.374, -17.258], [2.951, 11.33, -17.178], [2.991, 8.674, -17.188], [5.243, 1.324, -16.297], [5.233, 12.13, -16.264], [5.234, 7.979, -16.089], [0.719, 8.687, -15.991], [5.332, 5.404, -15.985], [0.849, 4.74, -15.921], [0.794, 11.384, -15.841], [0.856, 2.081, -15.875], [2.819, 0.028, -15.23], [7.306, 3.417, -15.288], [7.288, 10.037, -15.263], [2.84, 6.684, -15.003], [3.761, 3.343, -14.921], [7.92, 6.708, -14.74], [8.167, 0.061, -14.687], [3.984, 9.996, -14.664], [5.778, 1.911, -13.449], [5.878, 11.903, -13.485], [1.949, 8.902, -12.889], [6.286, 8.444, -12.901], [8.274, 4.647, -12.761], [1.493, 0.118, -12.668], [3.302, 4.806, -12.561], [2.186, 2.493, -11.226], [2.201, 11.218, -11.144], [6.592, 6.216, -11.098], [2.256, 6.897, -10.908], [6.702, 2.831, -10.901], [6.734, 10.544, -10.979], [4.441, 11.164, -9.377], [0.033, 2.284, -9.312], [4.396, 2.261, -9.334], [-0.008, 11.13, -9.325], [-0.046, 6.721, -9.31], [4.522, 6.719, -9.226], [-0.012, 0.016, -7.867], [8.947, 4.496, -7.838], [8.936, 8.92, -7.831], [4.48, 13.414, -7.875], [4.449, 4.446, -7.822], [4.471, 8.987, -7.828], [6.702, 0.0, -6.376], [6.702, 4.468, -6.376], [6.702, 8.936, -6.376], [2.234, 13.403, -6.376], [2.234, 4.468, -6.376], [2.234, 8.936, -6.376], [6.702, 11.169, -4.653], [6.702, 2.234, -4.653], [6.702, 6.702, -4.653], [2.234, 11.169, -4.653], [2.234, 2.234, -4.653], [2.234, 6.702, -4.653], [0.0, 11.169, -2.929], [8.936, 2.234, -2.929], [0.0, 6.702, -2.929], [4.468, 11.169, -2.929], [4.468, 2.234, -2.929], [4.468, 6.702, -2.929], [0.0, 0.0, -1.464], [8.936, 4.468, -1.464], [8.936, 8.936, -1.464], [4.468, 13.403, -1.464], [4.468, 4.468, -1.464], [4.468, 8.936, -1.464], [6.702, 0.0, 0.0], [6.702, 4.468, 0.0], [6.702, 8.936, 0.0], [2.234, 13.403, 0.0], [2.234, 4.468, 0.0], [2.234, 8.936, 0.0], [6.702, 11.169, 1.724], [6.702, 2.234, 1.724], [6.702, 6.702, 1.724], [2.234, 11.169, 1.724], [2.234, 2.234, 1.724], [2.234, 6.702, 1.724], [0.0, 11.169, 3.447], [8.936, 2.234, 3.447], [0.0, 6.702, 3.447], [4.468, 11.169, 3.447], [4.468, 2.234, 3.447], [4.468, 6.702, 3.447], [0.0, 0.0, 4.912], [8.936, 4.468, 4.912], [8.936, 8.936, 4.912], [4.468, 13.403, 4.912], [4.468, 4.468, 4.912], [4.468, 8.936, 4.912], [6.702, 0.0, 6.376], [6.702, 4.468, 6.376], [6.702, 8.936, 6.376], [2.234, 13.403, 6.376], [2.234, 4.468, 6.376], [2.234, 8.936, 6.376], [6.739, 11.179, 8.044], [6.68, 2.227, 8.066], [6.716, 6.7, 8.173], [2.242, 11.176, 8.072], [2.241, 2.224, 8.052], [2.199, 6.706, 8.164], [4.51, 11.113, 9.719], [0.002, 2.186, 9.716], [8.94, 11.23, 9.744], [4.45, 2.195, 9.778], [4.45, 6.731, 9.933], [8.931, 6.731, 9.987], [0.002, 4.343, 11.224], [4.539, 13.28, 11.135], [0.06, 0.022, 11.238], [4.409, 4.46, 11.3], [8.933, 9.113, 11.363], [4.52, 9.017, 11.436], [6.688, 3.971, 12.673], [2.229, 9.57, 12.694], [2.334, 13.328, 12.737], [6.72, 0.033, 12.767], [2.149, 3.926, 12.79], [6.763, 9.403, 12.825], [4.48, 2.025, 13.376], [4.321, 6.749, 14.028], [6.341, 11.526, 14.936], [1.65, 1.64, 14.979], [1.752, 8.159, 15.069], [2.421, 11.539, 15.162], [6.105, 4.882, 15.266], [7.046, 1.585, 15.358], [6.843, 8.217, 15.467], [2.546, 4.899, 15.49], [8.849, 6.192, 15.862], [4.393, 2.818, 16.048], [4.437, 0.189, 15.924], [8.937, 10.221, 16.112], [8.936, 12.927, 16.043], [8.913, 3.592, 16.099], [4.51, 9.704, 16.202], [4.415, 7.019, 16.656], [2.266, 0.122, 17.348], [6.729, 13.017, 17.388], [2.266, 9.665, 17.404], [2.228, 2.883, 17.467], [6.786, 10.291, 17.491], [2.044, 6.815, 17.49], [6.788, 3.466, 17.521], [6.862, 6.262, 17.551], [4.236, 4.857, 18.485], [8.742, 1.515, 18.478], [4.265, 11.653, 18.44], [8.703, 8.296, 18.486], [0.611, 4.875, 18.933], [5.085, 1.547, 18.86], [0.608, 11.606, 18.864], [5.198, 8.314, 18.986], [2.606, 2.868, 19.93], [7.09, 12.972, 19.893], [2.644, 9.637, 19.884], [7.11, 6.226, 19.998], [7.094, 3.512, 19.975], [2.599, 0.198, 19.868], [7.133, 10.277, 19.973], [2.65, 6.927, 19.907], [4.856, 6.252, 21.082], [0.391, 2.87, 21.103], [4.827, 13.001, 21.005], [0.429, 9.634, 21.07], [0.402, 6.918, 21.026], [4.839, 3.526, 21.073], [0.393, 0.16, 21.084], [4.861, 10.303, 21.029], [2.329, 4.9, 21.953], [6.832, 1.534, 22.063], [2.41, 11.616, 22.024], [6.866, 8.273, 22.079], [7.778, 4.887, 22.57], [3.261, 1.534, 22.578], [7.726, 11.632, 22.564], [3.275, 8.279, 22.537]]}}, {"contact_face": "(001)", "contact_strains_percent": [3.0, -4.2], "area_angstrom2": 79.8, "formula": "Cd16Ga36Sc24Te40Zn16", "electron_barrier_eV": 0.74, "hole_barrier_eV": 0.74, "interface_energy_J_per_m2": 0.09, "rough_electron_barriers_at_the_semiconductors_upper_and_lower_faces_from_the_field_in_its_middle_eV": [0.79, 0.68], "k_mesh": [4, 2, 1], "largest_force_eV_per_angstrom": 0.07, "relaxation_settled": true, "thickest_mixed_layer_angstrom": 0.0, "contact_atoms": 60, "contact_atoms_over_3.6_angstrom_from_the_semiconductors": 42, "structure_from_the_learned_potential": {"lattice_angstrom": [[4.468, 4.468, 0.0], [-8.936, 8.936, 0.0], [-2.227, 1.335, 42.25]], "species": ["Ga", "Ga", "Ga", "Ga", "Ga", "Ga", "Ga", "Ga", "Ga", "Ga", "Ga", "Ga", "Sc", "Sc", "Sc", "Sc", "Sc", "Sc", "Te", "Te", "Te", "Te", "Te", "Te", "Cd", "Cd", "Cd", "Cd", "Te", "Te", "Te", "Te", "Zn", "Zn", "Zn", "Zn", "Te", "Te", "Te", "Te", "Cd", "Cd", "Cd", "Cd", "Te", "Te", "Te", "Te", "Zn", "Zn", "Zn", "Zn", "Te", "Te", "Te", "Te", "Cd", "Cd", "Cd", "Cd", "Te", "Te", "Te", "Te", "Zn", "Zn", "Zn", "Zn", "Te", "Te", "Te", "Te", "Cd", "Cd", "Cd", "Cd", "Te", "Te", "Te", "Te", "Zn", "Zn", "Zn", "Zn", "Te", "Te", "Te", "Te", "Te", "Te", "Sc", "Sc", "Sc", "Sc", "Sc", "Sc", "Ga", "Ga", "Ga", "Ga", "Ga", "Ga", "Ga", "Ga", "Ga", "Ga", "Ga", "Ga", "Sc", "Sc", "Sc", "Sc", "Sc", "Sc", "Ga", "Ga", "Ga", "Ga", "Ga", "Ga", "Ga", "Ga", "Ga", "Ga", "Ga", "Ga", "Sc", "Sc", "Sc", "Sc", "Sc", "Sc"], "cartesian_positions_angstrom": [[-5.324, 7.275, -17.875], [0.661, 1.3, -17.843], [-2.344, 4.298, -17.855], [0.238, 6.88, -17.833], [3.228, 3.882, -17.804], [-2.747, 9.861, -17.81], [-0.932, 2.694, -16.573], [-3.924, 5.732, -16.57], [-6.835, 8.699, -16.537], [1.652, 5.292, -16.383], [-1.349, 8.3, -16.371], [-4.308, 11.243, -16.318], [-1.066, 5.554, -15.532], [1.898, 2.585, -15.433], [-4.062, 8.545, -15.409], [-3.324, 3.368, -15.022], [4.164, 4.764, -14.929], [-1.809, 10.755, -14.861], [-0.592, 3.065, -13.854], [-3.538, 6.04, -13.767], [-6.579, 9.003, -13.633], [-0.032, 6.561, -12.95], [2.95, 3.711, -12.685], [-2.994, 9.552, -12.653], [2.146, 5.989, -11.084], [-2.166, 7.249, -11.088], [-6.782, 7.348, -10.98], [-6.578, 10.41, -10.923], [-0.03, 2.183, -9.453], [-4.444, 6.742, -9.407], [-4.453, 11.177, -9.195], [0.004, 6.704, -9.217], [0.019, 8.979, -7.843], [-4.442, 8.898, -7.826], [-0.024, 0.051, -7.828], [-0.02, 4.421, -7.858], [-2.234, 8.936, -6.376], [-6.702, 8.936, -6.376], [2.234, 4.468, -6.376], [-2.234, 4.468, -6.376], [-2.234, 6.702, -4.653], [-6.702, 6.702, -4.653], [2.234, 2.234, -4.653], [2.234, 6.702, -4.653], [0.0, 6.702, -2.929], [-4.468, 6.702, -2.929], [-4.468, 11.169, -2.929], [0.0, 2.234, -2.929], [0.0, 8.936, -1.464], [-4.468, 8.936, -1.464], [0.0, 0.0, -1.464], [0.0, 4.468, -1.464], [-2.234, 8.936, -0.0], [-6.702, 8.936, -0.0], [2.234, 4.468, -0.0], [-2.234, 4.468, -0.0], [-2.234, 6.702, 1.724], [-6.702, 6.702, 1.724], [2.234, 2.234, 1.724], [2.234, 6.702, 1.724], [0.0, 6.702, 3.447], [-4.468, 6.702, 3.447], [-4.468, 11.169, 3.447], [0.0, 2.234, 3.447], [0.0, 8.936, 4.912], [-4.468, 8.936, 4.912], [0.0, 0.0, 4.912], [0.0, 4.468, 4.912], [-2.234, 8.936, 6.376], [-6.702, 8.936, 6.376], [2.234, 4.468, 6.376], [-2.234, 4.468, 6.376], [-2.118, 6.682, 8.037], [-6.812, 6.714, 8.12], [2.233, 2.266, 8.162], [2.263, 6.712, 8.092], [-0.019, 2.246, 9.769], [-4.436, 6.466, 9.639], [-0.003, 6.632, 9.856], [-4.397, 10.943, 10.141], [-4.038, 8.521, 11.176], [-0.309, 4.384, 11.236], [-0.194, 8.851, 11.28], [-3.787, 12.429, 12.291], [-2.548, 4.401, 12.804], [-5.782, 7.56, 13.021], [0.148, 1.415, 13.098], [-2.113, 8.306, 13.127], [0.751, 4.929, 13.776], [-5.303, 10.888, 14.087], [0.405, 7.682, 14.828], [-2.46, 10.556, 15.041], [3.349, 4.72, 15.178], [-1.706, 5.351, 15.575], [-4.811, 8.444, 15.698], [1.15, 2.477, 15.681], [-4.46, 5.664, 16.38], [-1.594, 2.701, 16.522], [-7.488, 8.664, 16.551], [-2.007, 8.085, 16.474], [1.001, 5.317, 16.74], [-4.842, 11.28, 16.782], [-3.14, 4.119, 17.938], [-6.063, 7.044, 17.928], [-0.13, 1.142, 17.987], [-3.415, 9.613, 17.956], [2.427, 3.722, 18.021], [-0.55, 6.747, 18.026], [-3.299, 6.887, 18.883], [-6.245, 9.865, 18.881], [-0.334, 3.941, 18.878], [-4.03, 12.123, 19.644], [1.918, 6.168, 19.644], [-1.055, 9.128, 19.609], [-5.716, 7.442, 20.466], [0.233, 1.502, 20.496], [-2.752, 4.468, 20.489], [-3.849, 9.318, 20.489], [2.108, 3.36, 20.528], [-0.883, 6.332, 20.542], [-5.319, 10.82, 21.902], [0.636, 4.864, 21.916], [-2.359, 7.85, 21.9], [-7.186, 8.954, 21.857], [-1.245, 2.998, 21.883], [-4.224, 5.974, 21.874], [-2.559, 10.625, 22.747], [3.414, 4.663, 22.787], [0.428, 7.637, 22.77], [1.183, 2.437, 23.491], [-1.801, 5.412, 23.498], [-4.783, 8.398, 23.504]]}, "structure_relaxed_in_r2scan": {"lattice_angstrom": [[4.468, 4.468, 0.0], [-8.936, 8.936, 0.0], [-2.219, 1.341, 42.276]], "species": ["Ga", "Ga", "Ga", "Ga", "Ga", "Ga", "Ga", "Ga", "Ga", "Ga", "Ga", "Ga", "Sc", "Sc", "Sc", "Sc", "Sc", "Sc", "Te", "Te", "Te", "Te", "Te", "Te", "Cd", "Cd", "Cd", "Cd", "Te", "Te", "Te", "Te", "Zn", "Zn", "Zn", "Zn", "Te", "Te", "Te", "Te", "Cd", "Cd", "Cd", "Cd", "Te", "Te", "Te", "Te", "Zn", "Zn", "Zn", "Zn", "Te", "Te", "Te", "Te", "Cd", "Cd", "Cd", "Cd", "Te", "Te", "Te", "Te", "Zn", "Zn", "Zn", "Zn", "Te", "Te", "Te", "Te", "Cd", "Cd", "Cd", "Cd", "Te", "Te", "Te", "Te", "Zn", "Zn", "Zn", "Zn", "Te", "Te", "Te", "Te", "Te", "Te", "Sc", "Sc", "Sc", "Sc", "Sc", "Sc", "Ga", "Ga", "Ga", "Ga", "Ga", "Ga", "Ga", "Ga", "Ga", "Ga", "Ga", "Ga", "Sc", "Sc", "Sc", "Sc", "Sc", "Sc", "Ga", "Ga", "Ga", "Ga", "Ga", "Ga", "Ga", "Ga", "Ga", "Ga", "Ga", "Ga", "Sc", "Sc", "Sc", "Sc", "Sc", "Sc"], "cartesian_positions_angstrom": [[-5.298, 7.308, -17.836], [0.707, 1.335, -17.818], [-2.328, 4.338, -17.837], [0.186, 6.83, -17.834], [3.17, 3.823, -17.804], [-2.798, 9.811, -17.812], [-0.866, 2.767, -16.588], [-3.835, 5.822, -16.548], [-6.754, 8.787, -16.516], [1.628, 5.266, -16.399], [-1.375, 8.279, -16.411], [-4.331, 11.217, -16.362], [-1.065, 5.583, -15.495], [1.943, 2.587, -15.359], [-4.058, 8.564, -15.349], [-3.322, 3.363, -15.11], [4.189, 4.777, -15.027], [-1.822, 10.778, -14.966], [-0.602, 3.055, -13.902], [-3.598, 5.995, -13.769], [-6.61, 8.97, -13.581], [-0.037, 6.588, -12.968], [2.983, 3.76, -12.699], [-2.988, 9.538, -12.68], [2.072, 5.969, -11.094], [-2.115, 7.29, -11.092], [-6.784, 7.272, -10.99], [-6.582, 10.504, -10.949], [-0.055, 2.176, -9.482], [-4.428, 6.744, -9.428], [-4.455, 11.17, -9.176], [0.003, 6.699, -9.192], [0.016, 8.983, -7.837], [-4.443, 8.885, -7.825], [-0.026, 0.057, -7.835], [-0.018, 4.411, -7.849], [-2.234, 8.936, -6.376], [-6.702, 8.936, -6.376], [2.234, 4.468, -6.376], [-2.234, 4.468, -6.376], [-2.234, 6.702, -4.653], [-6.702, 6.702, -4.653], [2.234, 2.234, -4.653], [2.234, 6.702, -4.653], [0.0, 6.702, -2.929], [-4.468, 6.702, -2.929], [-4.468, 11.169, -2.929], [0.0, 2.234, -2.929], [0.0, 8.936, -1.464], [-4.468, 8.936, -1.464], [0.0, 0.0, -1.464], [0.0, 4.468, -1.464], [-2.234, 8.936, 0.0], [-6.702, 8.936, 0.0], [2.234, 4.468, 0.0], [-2.234, 4.468, 0.0], [-2.234, 6.702, 1.724], [-6.702, 6.702, 1.724], [2.234, 2.234, 1.724], [2.234, 6.702, 1.724], [0.0, 6.702, 3.447], [-4.468, 6.702, 3.447], [-4.468, 11.169, 3.447], [0.0, 2.234, 3.447], [0.0, 8.936, 4.912], [-4.468, 8.936, 4.912], [0.0, 0.0, 4.912], [0.0, 4.468, 4.912], [-2.234, 8.936, 6.376], [-6.702, 8.936, 6.376], [2.234, 4.468, 6.376], [-2.234, 4.468, 6.376], [-2.128, 6.683, 8.034], [-6.814, 6.713, 8.135], [2.216, 2.262, 8.143], [2.24, 6.717, 8.102], [-0.018, 2.25, 9.76], [-4.432, 6.471, 9.637], [-0.03, 6.658, 9.861], [-4.417, 10.948, 10.135], [-4.04, 8.528, 11.197], [-0.305, 4.39, 11.238], [-0.235, 8.871, 11.329], [-3.795, 12.443, 12.282], [-2.578, 4.348, 12.812], [-5.805, 7.471, 12.98], [0.086, 1.407, 13.091], [-2.154, 8.225, 13.266], [0.776, 4.937, 13.736], [-5.318, 10.878, 14.076], [0.443, 7.632, 14.94], [-2.479, 10.562, 15.123], [3.336, 4.704, 15.234], [-1.749, 5.394, 15.481], [-4.755, 8.378, 15.583], [1.113, 2.483, 15.594], [-4.44, 5.675, 16.456], [-1.568, 2.747, 16.535], [-7.447, 8.687, 16.52], [-2.032, 8.063, 16.536], [0.908, 5.252, 16.704], [-4.896, 11.224, 16.746], [-3.092, 4.149, 17.949], [-6.017, 7.104, 17.92], [-0.094, 1.18, 17.956], [-3.458, 9.595, 17.93], [2.403, 3.717, 17.979], [-0.553, 6.718, 18.006], [-3.276, 6.895, 19.036], [-6.258, 9.883, 18.987], [-0.322, 3.949, 19.016], [-4.002, 12.136, 19.487], [1.934, 6.177, 19.521], [-1.051, 9.15, 19.502], [-5.741, 7.423, 20.516], [0.204, 1.47, 20.522], [-2.777, 4.44, 20.538], [-3.806, 9.377, 20.498], [2.173, 3.418, 20.521], [-0.825, 6.396, 20.553], [-5.274, 10.872, 21.878], [0.682, 4.907, 21.888], [-2.312, 7.902, 21.881], [-7.241, 8.908, 21.869], [-1.296, 2.946, 21.894], [-4.273, 5.919, 21.886], [-2.557, 10.62, 22.907], [3.413, 4.672, 22.925], [0.424, 7.634, 22.948], [1.196, 2.437, 23.352], [-1.798, 5.427, 23.379], [-4.781, 8.406, 23.381]]}}], "notes_on_the_results": {"notes": ["in cells 1 and 2 the two interfaces together are rich in the semiconductor's anions, as the search could choose among a face's endings and add atoms; a real contact with fewer to draw on could have another barrier", "the search could add or remove atoms at the chemical potentials given, as if from a reservoir, and the interface energy includes what that gained; had the two crystals been their only source, with pure elements left over or the alloy's proportions shifted, the same cells would give 1.06 J/m², or less if those elements reacted in turn", "along (001) this ordered alloy is a stack of pure planes, and the search tried only three of each face's four endings, so which parent compound's layer meets the contact, and a surplus of up to a plane, may come from that limit or from only a slight preference"]}, "run_times": ["structure search with the learned potential PET-MAD, 2 runs (132 to 185 atoms): 419 to 569 s each on 16 vCPUs (Intel Xeon).", "r²SCAN relaxation of a contact's cell in our DFT code (185 atoms): 172 s on 32 vCPUs (AMD EPYC).", "r²SCAN single point of a contact's cell in our DFT code (185 atoms): 148 s on 60 vCPUs (AMD EPYC).", "r²SCAN single point of the bulk semiconductor in our DFT code (4 atoms): 4 s on 16 vCPUs (AMD EPYC).", "r²SCAN single points of the bulk references in our DFT code, 3 runs (4 to 6 atoms): 5 to 27 s each on 8 vCPUs (AMD EPYC, Intel Xeon).", "r²SCAN single points of the bulk references in our DFT code, 4 runs (2 to 3 atoms): 3 to 6 s each on 16 vCPUs (AMD EPYC).", "r²SCAN relaxation of a contact's cell in our DFT code (132 atoms): 233 s on 16 vCPUs (Intel Xeon).", "r²SCAN single point of a contact's cell in our DFT code (132 atoms): 66 s on 32 vCPUs (Intel Xeon)."]}